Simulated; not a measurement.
{"formula": "Er5(BO3)2F9", "space_group": "C2/c", "property": "electric field gradients and quadrupole couplings", "method": {"name": "r²SCAN", "program": "our DFT code", "known_error": "In our tests on 74 crystals, 83 quadrupole couplings of various elements lay typically 10% from the measured ones, and within 25% four times in five, though small ones can be far off."}, "notes": ["The gradients are for atoms at rest. Vzz is the tensor's principal value of largest size. A coupling is the size of eQVzz/h, for the isotope's tabulated quadrupole moment Q (Stone, IAEA, INDC(NDS)-0833, 2021). A site's number counts its element's sites in the structure's order.", "Any hyperfine field from the 4f moments of Er is left out.", "The remaining notes are on the crystal's structure and ground state.", "Er is calculated as trivalent, with its 4f electrons held in the core, so their moment and levels are left out. Its PAW file is pslibrary's, regenerated with an added f projector that was set by agreement with VASP.", "The gap in r²SCAN is usually too narrow, but the 4f levels that are left out, above all Pr's and Tb's, can really lie inside a wide gap, and make the real one narrower still."], "caution": "Some of these results are doubtful; see the notes after them.", "structure": {"cell": {"a": 20.184, "b": 5.994, "c": 8.162, "beta": 100.21}, "sites": [["Er", "4e", 0, 0.1097, 0.25], ["Er", "8f", 0.1098, 0.389, 0.906], ["Er", "8f", 0.1939, 0.1217, 0.3194], ["B", "8f", 0.1114, 0.0964, 0.5626], ["O", "8f", 0.0909, 0.2404, 0.4342], ["O", "8f", 0.0927, 0.1036, 0.7166], ["O", "8f", 0.1594, 0.0603, 0.0391], ["F", "4e", 0, 0.4864, 0.25], ["F", "8f", 0.0314, 0.182, 0.9859], ["F", "8f", 0.1321, 0.4267, 0.1852], ["F", "8f", 0.2108, 0.4251, 0.4812], ["F", "8f", 0.2251, 0.2213, 0.7869]], "relaxed_in": "r²SCAN", "starting_structure": "a calculated one from the Materials Project"}, "values": {"sites": {"Er1": {"Vzz_1e21_V_per_m2": null}, "Er2": {"Vzz_1e21_V_per_m2": null}, "Er3": {"Vzz_1e21_V_per_m2": null}, "B": {"Vzz_1e21_V_per_m2": 2.92, "asymmetry": 0.05, "Vzz_axis": "at 89° to its shortest bond (to O)", "isotope": "11B", "quadrupole_coupling_size_MHz": 2.86, "highest_NQR_line_MHz": 1.43}, "O1": {"Vzz_1e21_V_per_m2": -5.59, "asymmetry": 0.83, "isotope": "17O", "quadrupole_coupling_size_MHz": 3.46, "highest_NQR_line_MHz": 0.942}, "O2": {"Vzz_1e21_V_per_m2": -5.12, "asymmetry": 0.98, "isotope": "17O", "quadrupole_coupling_size_MHz": 3.17, "highest_NQR_line_MHz": 0.842}, "O3": {"Vzz_1e21_V_per_m2": 4.65, "asymmetry": 0.68, "isotope": "17O", "quadrupole_coupling_size_MHz": 2.88, "highest_NQR_line_MHz": 0.803}, "F1": {"Vzz_1e21_V_per_m2": -4.2, "asymmetry": 0.33}, "F2": {"Vzz_1e21_V_per_m2": -4.48, "asymmetry": 0.58}, "F3": {"Vzz_1e21_V_per_m2": -4.25, "asymmetry": 0.56}, "F4": {"Vzz_1e21_V_per_m2": -4.98, "asymmetry": 0.6}, "F5": {"Vzz_1e21_V_per_m2": -4.55, "asymmetry": 0.76}}}, "ground_state": {"method": "r²SCAN", "program": "our DFT code", "energy_above_hull_meV_per_atom": 15, "magnetic_order_without_4f_moments": "none"}, "notes_on_the_results": {"notes": ["In 10²¹ V/m², Vzz comes out as −16.2 (asymmetry 0.26) at Er1, +21.9 (asymmetry 0.81) at Er2 and +11.7 (asymmetry 0.16) at Er3. That isn't given as a value, since the 4f electrons are frozen as a round shell, which leaves out their own gradient.", "Among the atoms of B, Vzz lies along 2 different directions.", "By Löwdin's projections, B's p orbital along the axis of Vzz holds 0.50 electrons, and the two across it 0.65 each on average. These counts move charge from anions to cations, so they compare only between sites with like neighbours, and to about 0.03 electron. In our tests an imbalance of under 0.2 electron followed the gradient poorly.", "Where the asymmetry is near 1, Vzz's sign and axis say little."]}, "run_times": {"this_property": ["Our DFT code, r²SCAN single point with electric field gradients (44 atoms, 100 k-points): 20 s on 16 vCPUs (AMD EPYC).", "Our DFT code, r²SCAN single point (44 atoms, 100 k-points): 34 s on 16 vCPUs (AMD EPYC).", "Together these used 14 vCPU-minutes."]}}